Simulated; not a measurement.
{"defect": "interstitial H", "place": "3.8 Å inside the electrode from interface 1", "stack": "amorphous SiO₂ between Mo(110) electrodes with 1.8 more O per nm²", "series": ["Interstitial H, in a stack of amorphous SiO₂ between Mo(110) electrodes with 1.8 more O per nm², by its depth", "Interstitial H inside the electrode, for amorphous SiO₂ between electrodes, by the electrode"], "model": "The clean cell has 210 atoms and an area of 112 Å², with sides of 10.3 and 10.9 Å. It repeats the electrode and the oxide with no vacuum, so it's a shorted capacitor with two interfaces, whose outer planes of metal are 19.5 Å apart. The electrode is 5 atomic planes of bcc Mo(110). It has r²SCAN's lattice. The oxide has 2 O atoms beyond its formula for each interface. The learned potential PET-MAD melted the oxide and cooled it over 19 ps to its bulk's density, with springs that kept the electrode whole, the silica fully bonded and the layers from mixing. r²SCAN took the lowest of 2 such stacks, tried 14 local disturbances on it (none of the last round lowered it by over 0.06 eV), and relaxed its atoms and period. It is one model, and a real interface has many structures. A barrier comes from a straight line through the oxide's inner potentials, extended towards the metal, though in a glass they can bend. ", "method": "Plane-wave PAW DFT, with waves that fade out about a cutoff of 510 eV and end at 561, a shifted 2×2×1 k-mesh and 0.2 eV of Gaussian smearing, extrapolated to none. The meta-GGA r²SCAN relaxed all the atoms. The screened hybrid HSE06, the meta-GGA LAK and the GGA PBEsol are single points on its structures. Each functional's last run had a search for lower electronic states, and a free spin unless a note says otherwise. A hybrid gives the oxide the widest gap of these, and is the least suited to the metal. The learned potential PET-MAD tried it in 14 voids of this region, and relaxed 21 more starts around the best. r²SCAN relaxed 5 of the resulting forms. Before r²SCAN's lowest form was chosen, another learned potential relaxed 64 distortions of the best so far, and r²SCAN relaxed 3 of the new forms that it gave. The lattice is the clean stack's. Every formation energy includes r²SCAN's step to a 4×4×1 mesh, which is −0.03 eV. The oxide's band edges are its bulk's in the same functional, lined up by the potential at its inner atoms. A glass's lie in the tails of its bands. The cell is neutral, so any charge on the defect comes from the electrodes, whose Fermi level sets it. Every value is for this cell's 8.9 × 10¹³ defects per cm², with no correction to a lone defect. Inside the oxide that density favours smaller charges, lowers a positive defect's levels and raises a negative one's. No value has vibrations or temperature.", "known_errors": "Against 10 measured barriers for electrons, in stacks with stoichiometric interfaces, HSE06 was 1.34 eV off on average (42% of their size), mostly too low. That failed our check, as it did no better between like cases than predicting no change. Against 8 measured barriers for electrons, in stacks with oxidised interfaces, HSE06 was 0.80 eV off on average (25% of their size), mostly too low. That failed our check, as it did no better between like cases than predicting no change. A defect's shift of the barrier had the measured sign in 9 of 9 cases in HSE06, as a median over sites, though 7 of those medians were under 0.1 eV. No formation energy or size of a shift was checked. Where this model's barriers differ from a real gate's, a defect inside the oxide can take another charge there, and its energy differs by about its charge times that. In r²SCAN, doubling the cell's area (at one k-point) lowered the formation energies of charged defects inside the oxide by 0.07 to 0.21 eV in HfO₂ (four cases, averaging 3.5% of their mean size) and by 0.4 to 0.5 eV in SiO₂ (three, 23%). It moved two in amorphous Al₂O₃ by −0.1 and +0.7 eV, the second of which had rebuilt the small cell's glass, and two at an interface by up to 0.06 eV. A harder search, from other random starts, agreed within 0.02 eV in 22 of 23 sampled cases, and lowered one O vacancy in a glass by 1.4 eV (23%). Both used only PET-MAD. Further starts from another learned potential lowered 5 of 50 cases by over 0.1 eV, by a median of 0.4 eV (19%) and up to 4.8, and the method says whether this case had those. No search annealed, so a lower form can still be missed, above all in a glass.", "notes": ["In r²SCAN the bonding also changed over 5 Å from the defect (Mo7–O154 and Mo11–O122), which is particular to this model, and the bands' shifts include that dipole."], "conventions": "A formation energy exchanges atoms with H₂ molecules. Edges and peaks count from the Fermi level, and the near atoms' places from the defect, with z rising through the oxide from interface 1 to 2. The barrier runs from the Fermi level to the oxide's conduction edge. The bands' shift fades towards a far electrode because the two are shorted. The barrier's shift follows that of the bands back to the nearer interface, and a positive one raises the electrode's effective work function.", "electron_barrier_of_the_clean_interface_eV": {"HSE06": 3.04, "LAK": 2.46, "r²SCAN": 2.7, "PBEsol": 2.35}, "shift_of_that_barrier_eV": {"HSE06": -0.03, "LAK": -0.03, "r²SCAN": -0.03, "PBEsol": -0.03}, "agreement_of_the_functionals": {"formation_energy": "the same sign in all, with a spread of 0.12 eV, or 38% of its mean size", "shift_of_the_barrier": "the same sign in all, with a spread of 0.00 eV"}, "relaxed_structure": {"r²SCAN": {"bonds_angstrom": {"H211": {"Mo60": 1.83, "Mo45": 1.84, "Mo41": 1.84, "Mo40": 1.85}}, "new_bonds_between_host_atoms_angstrom": {"Mo7–O154": 2.28, "Mo11–O122": 2.56}, "largest_move_of_a_host_atom_angstrom": {"within 5 Å": 0.1, "beyond": 0.56}, "near_atoms_angstrom": {"H211": [0.0, 0.0, 0.0], "Mo60": [0.35, -0.43, 1.75], "Mo45": [-0.86, -1.5, -0.62], "Mo41": [-1.11, 1.33, -0.62], "Mo40": [1.62, 0.63, -0.61], "Mo61": [-2.3, 0.27, 1.65], "Mo56": [0.1, 2.33, 1.65], "Mo44": [1.83, -2.12, -0.6], "Mo28": [0.41, -0.43, -2.83], "Mo50": [0.63, -3.14, 1.59], "Mo55": [2.77, 1.6, 1.62], "Mo63": [-2.06, -2.43, 1.67], "Mo59": [3.0, -1.09, 1.67], "Mo46": [-3.49, -0.73, -0.57], "Mo36": [1.32, 3.33, -0.61], "Mo29": [-2.29, 0.27, -2.84], "Mo24": [0.14, 2.31, -2.88]}}}, "other_minima_without_the_electronic_search": {"r²SCAN": [{"eV_higher": 0.05, "bonded_to": "four Mo"}, {"eV_higher": 0.1, "bonded_to": "four Mo"}]}, "electrons": {"HSE06": {"oxide_edges_nearest_the_defect_in_the_clean_stack_eV": {"valence": -4.43, "conduction": 3.04}, "bader_charges": {"H211": -0.54, "Mo60": 0.16, "Mo45": 0.08, "Mo41": 0.08, "Mo40": 0.09}, "their_changes_from_the_clean_stack": {"Mo60": 0.1, "Mo45": 0.08, "Mo41": 0.08, "Mo40": 0.08}, "spin_on_the_near_atoms_muB": 0.0, "shift_of_the_oxide's_bands_eV_by_distance_from_that_interface": {"4 Å": -0.01, "7 Å": -0.03, "10 Å": -0.04, "13 Å": -0.05, "16 Å": -0.02}}, "LAK": {"oxide_edges_nearest_the_defect_in_the_clean_stack_eV": {"valence": -3.76, "conduction": 2.46}, "bader_charges": {"H211": -0.63, "Mo60": 0.19, "Mo45": 0.1, "Mo41": 0.09, "Mo40": 0.1}, "their_changes_from_the_clean_stack": {"Mo60": 0.12, "Mo45": 0.09, "Mo41": 0.09, "Mo40": 0.1}, "spin_on_the_near_atoms_muB": 0.0, "shift_of_the_oxide's_bands_eV_by_distance_from_that_interface": {"4 Å": -0.02, "7 Å": -0.03, "10 Å": -0.04, "13 Å": -0.04, "16 Å": -0.02}}, "r²SCAN": {"oxide_edges_nearest_the_defect_in_the_clean_stack_eV": {"valence": -3.66, "conduction": 2.7}, "bader_charges": {"H211": -0.56, "Mo60": 0.17, "Mo45": 0.09, "Mo41": 0.09, "Mo40": 0.09}, "their_changes_from_the_clean_stack": {"Mo60": 0.11, "Mo45": 0.09, "Mo41": 0.08, "Mo40": 0.09}, "spin_on_the_near_atoms_muB": 0.0, "shift_of_the_oxide's_bands_eV_by_distance_from_that_interface": {"4 Å": -0.02, "7 Å": -0.03, "10 Å": -0.04, "13 Å": -0.04, "16 Å": -0.02}}, "PBEsol": {"oxide_edges_nearest_the_defect_in_the_clean_stack_eV": {"valence": -3.28, "conduction": 2.35}, "bader_charges": {"H211": -0.49, "Mo60": 0.14, "Mo45": 0.08, "Mo41": 0.08, "Mo40": 0.09}, "their_changes_from_the_clean_stack": {"Mo60": 0.1, "Mo45": 0.08, "Mo41": 0.08, "Mo40": 0.08}, "spin_on_the_near_atoms_muB": 0.0, "shift_of_the_oxide's_bands_eV_by_distance_from_that_interface": {"4 Å": -0.01, "7 Å": -0.03, "10 Å": -0.04, "13 Å": -0.04, "16 Å": -0.02}}}, "run_times": ["survey of an interstitial's places with the learned potential PET-MAD (211 atoms): 96 s on 16 vCPUs (AMD EPYC).", "search of the defect's forms with the learned potential PET-MAD (211 atoms): 146 s on 16 vCPUs (AMD EPYC).", "relaxation with r²SCAN, 10 runs (210 to 211 atoms): 91 to 417 s each on 16 vCPUs (AMD EPYC, Intel Xeon).", "single point with r²SCAN, 4 runs (210 to 211 atoms): 262 to 1,149 s each on 16 vCPUs (AMD EPYC, Intel Xeon).", "relaxations with a learned potential, and not DFT (211 atoms): 7 s on one shared H100.", "single point with HSE06, 2 runs (210 to 211 atoms): 191 to 209 s each on one H200.", "single point with LAK, 2 runs (210 to 211 atoms): 1,260 to 2,702 s each on 16 vCPUs (AMD EPYC, Intel Xeon).", "single point with PBEsol, 2 runs (210 to 211 atoms): 340 to 584 s each on 16 vCPUs (AMD EPYC, Intel Xeon)."]}